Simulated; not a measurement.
{"formula": "LaMgSb2", "space_group": "P4/nmm", "property": "relaxed structure and formation energy", "method": {"name": "r²SCAN+rVV10", "program": "dft", "known_error": "On compounds with a large volume per atom in our tests, it missed measured formation enthalpies by 0.06 eV per atom and volumes by 1.7% on average. Its competing phases and elements may have used any of our builds. Put on one zero, their energies agreed within 0.13 meV per atom in nine of ten, but about one magnetic run in fifty ended in another state."}, "notes": ["A learned potential took the relaxation's first steps, and DFT finished it. No distortion of lower symmetry was looked for, except any that an order of spins or orbitals brings, so the crystal may be unstable against one.", "The values with spin–orbit coupling rest on a further run, with no atom moved and the spins started along c. All the others leave it out.", "The hull is built from a list of measured and predicted phases of these elements, in the same method. Most of those were relaxed by a learned potential and then loosely by DFT, which in a few left the potential's cell as it was.", "The states at the Fermi level are averaged over about 0.1 eV.", "A label such as Sb1 counts that element's sites, in the structure's order.", "The formation energy is relative to double hcp La, hcp Mg and rhombohedral Sb.", "Our list of phases has no other structure of this formula, so none was compared.", "r²SCAN+rVV10 can give a metal moments that are too large, or that the real one lacks, and can choose the wrong order."], "caution": "Some of these results are doubtful; see the notes after them.", "structure": {"origin_choice": 2, "cell": {"a": 4.457, "c": 11.234}, "sites": [["La", "2c", 0.25, 0.25, 0.2827], ["Mg", "2a", 0.75, 0.25, 0], ["Sb", "2b", 0.75, 0.25, 0.5], ["Sb", "2c", 0.25, 0.25, 0.8323]], "relaxed_in": "r²SCAN+rVV10", "before_relaxation": {"source": "a calculated one from the Alexandria database", "space_group": "P4/nmm", "origin_choice": 2, "cell": {"a": 4.479, "c": 11.255}, "sites": [["La", "2c", 0.25, 0.25, 0.2805], ["Mg", "2a", 0.75, 0.25, 0], ["Sb", "2b", 0.75, 0.25, 0.5], ["Sb", "2c", 0.25, 0.25, 0.8294]]}}, "values": {"formation_energy_eV_per_atom": -0.922, "energy_above_hull_meV_per_atom": 62, "cohesive_energy_eV_per_atom": 3.83, "band_gap_eV": 0.0, "states_at_fermi_level_per_eV_per_atom": 0.35, "unenhanced_sommerfeld_coefficient_mJ_per_K2_per_mol_of_atoms": 0.83, "density_g_per_cm3": 6.05, "volume_Å3_per_atom": 27.9, "magnetic_order": "ferromagnetic", "kind_of_order_is_decided_in_this_method": false, "net_moment_μB_per_formula_unit": 0.4, "formation_energy_with_spin_orbit_eV_per_atom": -0.923, "band_gap_with_spin_orbit_eV": 0.0, "states_at_fermi_level_with_spin_orbit_per_eV_per_atom": 0.36, "dimensions_of_bonding": 3, "is_polar": false, "nearest_neighbours_Å": {"Mg–Sb": 2.92, "Sb–Sb": 3.15, "La–Sb": 3.31}, "neighbours": {"La": "8 Sb (4 at 3.31 and 4 at 3.41 Å) and 4 Mg at 3.88 Å", "Mg": "4 Sb at 2.92 Å, 4 Mg at 3.15 Å and 4 La at 3.88 Å", "Sb1": "4 Sb at 3.15 Å and 4 La at 3.31 Å", "Sb2": "4 Mg at 2.92 Å and 4 La at 3.41 Å"}, "lowest_mixture_of_other_formulas": [{"formula": "La3Mg2Sb6", "space_group": "C2/m", "share_of_atoms": 0.55, "formation_energy_eV_per_atom": -1.012, "structure_is_by_analogy": true}, {"formula": "LaMg3Sb3", "space_group": "R-3", "share_of_atoms": 0.35, "formation_energy_eV_per_atom": -0.786, "structure_is_from": "Alexandria"}, {"formula": "LaSb", "space_group": "Fm-3m", "share_of_atoms": 0.1, "formation_energy_eV_per_atom": -1.52, "structure_is_from": "the Materials Project"}], "energy_above_that_mixture_meV_per_atom": 62}, "notes_on_the_results": {"notes": ["A rougher run with slight opposed spins ended close enough in energy to parallel spins that those may not be the lowest, so the kind of order isn't decided.", "The relaxed crystal is itself among the listed phases, one from Alexandria."]}, "run_times": {"relaxation_and_ground_state": ["The learned potential PET-MAD, first guess at the structure, which DFT may not use (8 atoms): 15 s on 4 vCPUs (AMD EPYC).", "r²SCAN+rVV10 single point, 6 runs (8 atoms): from 9 s (144 k-points, light settings) to 38 s (144 k-points, spin-polarised, light settings) on 4 vCPUs (AMD EPYC), summing to 1.7 min.", "r²SCAN+rVV10 single point, 5 runs (spin-polarised): from 8 s to 21 s (both of those: 16 atoms, 72 k-points, light settings) on 16 vCPUs, summing to 65 s.", "r²SCAN+rVV10 relaxation, 4 runs (8 atoms): from 13 s (384 k-points, 5 steps) to 21 s (384 k-points, spin-polarised, 5 steps) on 16 vCPUs, summing to 68 s.", "r²SCAN+rVV10 single point with band energies (8 atoms, 384 k-points, bands at 121 k-points, spin-polarised): 18 s on 16 vCPUs (AMD EPYC).", "r²SCAN+rVV10 single point with density of states (8 atoms, 147 k-points, 1,176-point k-mesh for the density of states, spin-polarised): 13 s on 16 vCPUs (AMD EPYC).", "r²SCAN+rVV10+SOC single point with density of states (8 atoms, 147 k-points, 1,176-point k-mesh for the density of states): 33 s on 16 vCPUs (AMD EPYC).", "Together these used 60 vCPU-minutes."]}}